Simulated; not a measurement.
{"formula": "La3Cu3Sb4", "space_group": "I-43d", "property": "point defect", "of": {"defect": "Cr on Cu's site"}, "method": {"name": "HSE06 supercell at one k-point, with the atoms held where r²SCAN left them after a search in PBEsol, and corrected for its size", "program": "VASP 6.6.1, with our DFT code for the band gap and the permittivities, and pydefect 0.10.1 for the correction", "known_error": "Twelve levels of V to Ni in five semiconductors, none an oxide or halide, lay 0.2 eV too near the valence band on average and up to 0.75."}, "notes": ["Charges from +3 to −1 were calculated, in a supercell of 60 atoms whose images lie 9.9 Å apart. There, at one mean-value k-point, away from Γ, VASP relaxed 27 defect structures with PBEsol, and then, with r²SCAN, the best at each charge that the defect held. A relaxation stops, often at its first step in the second functional, once it is predicted to gain under 4 meV more in the first or 8 meV in the second, and that gain is counted. One that runs out of steps may have up to 50 meV left. The size correction (after Kumagai and Oba) uses a static permittivity of 25, from our DFT code's perturbation theory with r²SCAN. That functional gives this crystal a direct gap of only 0.43 eV, so the permittivity is a rough one, from a coarse k-mesh that avoids the points of high symmetry.", "Where Cr has a partly filled d or f shell, its levels are less sure, since its structures and spins come from semilocal functionals, and a hybrid too can misplace such a shell. Much of the conduction-band bottom lies on La, whose 4f levels r²SCAN misplaces, so the defect's levels are less sure than usual.", "Only the nearest neighbours are listed, so longer bonds may be left out."], "caution": "The crystal's structure or ground state is in some doubt; see the notes after the results.", "structure": {"cell": {"a": 9.888}, "sites": [["La", "12a", 0.375, 0, 0.25], ["Cu", "12b", 0.875, 0, 0.25], ["Sb", "16c", 0.0779, 0.0779, 0.0779]], "relaxed_in": "r²SCAN", "starting_structure": "a calculated one from the Materials Project"}, "values": {"host_band_gap_eV": 0.54, "stable_charges": [0], "transition_levels": []}, "ground_state": {"method": "r²SCAN", "program": "our DFT code", "energy_above_hull_meV_per_atom": 0, "magnetic_order": "none"}, "notes_on_the_results": {"notes": ["VASP then ran HSE06 on three of the defect's structures and on the perfect cell, with the atoms held. Those are the states that were stable in r²SCAN or might become so, with any other spin that lay lowest in PBEsol but that neither of the two could hold, and the hybrid hasn't tested any other charge. The valence-band top is the perfect cell's highest level, moved by r²SCAN's step from its k-point to the true top, and the gap of 0.5 eV is HSE06's by our DFT code. These values leave out spin–orbit coupling, which narrows the ground state's gap by 0.10 eV.", "The defect is neutral at every Fermi level, with no level found in the gap. No positive state was found to be stable in the gap. No negative state was found to be stable in the gap (though the crossing (0/−1) lies only 0.50 eV inside the conduction band).", "Counting from the valence-band top, the study from r²SCAN's energies, in the same gap, has no level in the gap.", "At a charge of 0, with five unpaired electrons and 88% of the atoms' spin on one Cr, it has 4 Sb at 2.80 Å and 4 La at 3.09 Å, where Cu had 4 Sb at 2.74 Å and 4 La at 3.03 Å.", "In HSE06 some of the charge is in a band at a charge of +3, so that state is left out.", "The remaining notes are on the crystal's structure and ground state.", "The ground state's band edges weren't searched for again with spin–orbit coupling, so its gap with that may be too wide.", "In r²SCAN, a gap as narrow as this crystal's is often half the real one, or less."]}, "run_times": {"this_property": ["Our DFT code, r²SCAN single point (20 atoms, 3×3×3 k-mesh): 12 s on 4 vCPUs (Intel Xeon 6975P-C).", "Our DFT code, HSE06 single point with band energies (20 atoms, 32 k-points, bands at 1 k-point): 5.2 min on 16 vCPUs (Intel Xeon).", "Our DFT code, r²SCAN single point with band energies (20 atoms, 4×4×4 k-mesh, bands at 4 k-points): 39 s on 4 vCPUs (Intel Xeon).", "Our DFT code, r²SCAN DFPT permittivity and Born charges with their ground state (20 atoms, 3×3×3 k-mesh): 15 min on 16 vCPUs (Intel Xeon).", "Our DFT code, r²SCAN DFPT Γ-point phonons with their ground state (20 atoms, 3×3×3 k-mesh): 24 min on 16 vCPUs (AMD EPYC).", "pydefect, finite-size charge corrections, 30 runs: 2 to 3 s each on 4 vCPUs, summing to 72 s.", "Its runs, timed or not, include those on the perfect crystal, and the semilocal search for the defect's structures."]}}